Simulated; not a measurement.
{"formula": "LuVO4", "space_group": "I4_1/a", "property": "point defect", "of": {"defect": "O vacancy"}, "method": {"name": "HSE06 supercell at one k-point, with the atoms held where r²SCAN left them after a search in PBEsol, and corrected for its size", "program": "VASP 6.6.1, with our DFT code for the band gap and the permittivities, and pydefect 0.10.1 for the correction", "known_error": "Seven anion vacancies' levels were 0.5 eV from measured ones on average."}, "notes": ["Charges from +2 to 0 were calculated, in a supercell of 60 atoms whose images lie 9.6 Å apart. There, at one mean-value k-point, away from Γ, VASP relaxed six defect structures with PBEsol, and then, with r²SCAN, the best at each charge that the defect held. A relaxation stops, often at its first step in the second functional, once it is predicted to gain under 4 meV more in the first or 8 meV in the second, and that gain is counted. One that runs out of steps may have up to 50 meV left. The size correction (after Kumagai and Oba) uses a static permittivity of 12.2 to 17.7 by axis.", "In such a compound of V, HSE06's gap may be too wide as well as too narrow, and the levels' depths err with it.", "The remaining notes are on the crystal's structure and ground state.", "A real form can lie above another if it is made at high pressure or temperature. DFT can also misrank two forms, as r²SCAN puts rutile above anatase, and hcp Co above bcc.", "In our tests on thirteen oxides of pentavalent V, the gap in r²SCAN was from 13% narrower than the measured one to 30% wider, and more often wider."], "caution": "Some of these results are doubtful; see the notes after them.", "structure": {"origin_choice": 2, "cell": {"a": 4.97, "c": 10.991}, "sites": [["Lu", "4a", 0, 0.25, 0.125], ["V", "4b", 0, 0.25, 0.625], ["O", "16f", 0.1502, 0.006, 0.2938]], "relaxed_in": "r²SCAN", "starting_structure": "a calculated one from the Materials Project"}, "values": {"host_band_gap_eV": 4.17, "stable_charges": null, "transition_levels": [{"charges": "+2/+1", "above_valence_band_eV": null, "below_conduction_band_eV": null}, {"charges": "+1/0", "above_valence_band_eV": null, "below_conduction_band_eV": null}]}, "ground_state": {"method": "r²SCAN", "program": "our DFT code", "energy_above_hull_meV_per_atom": 21, "magnetic_order": "none"}, "notes_on_the_results": {"notes": ["VASP then ran HSE06 on three of the defect's structures and on the perfect cell, with the atoms held. Those are the states that were stable in r²SCAN or might become so, and the hybrid hasn't tested any other charge. The valence-band top is the perfect cell's highest level, moved by r²SCAN's step from its k-point to the true top, and the gap of 4.2 eV is HSE06's by our DFT code.", "The study in r²SCAN has these doubts. A separate search, for the crystal's doping limits, found this defect lower, with a formation energy at the valence-band top of −1.81 eV at a charge of +1. So which charges are stable isn't settled, nor is any level or energy that this undercuts. The hybrid ran only on its structures, so a level beside a charge of +2, +1 and 0 isn't settled here either.", "As the Fermi level rises through the gap, the defect's charge seems to go from +2 to +1, then 0. (+2/+1) isn't settled, and came out 2.97 eV above the valence-band top and 1.20 eV below the conduction-band bottom. (+1/0) isn't settled, and came out 3.88 eV above the valence-band top and 0.29 eV below the conduction-band bottom. No negative state was found to be stable in the gap.", "Counting from the valence-band top, the study from r²SCAN's energies, in the same gap, has (+2/+1) at 3.11 eV; (+1/0) at 3.69 eV. Not all of that study's levels are settled.", "At a charge of +2, its nearest V (at first 1.72 Å away) moves about 0.95 Å outwards. At a charge of +1, with one unpaired electron and 87% of the atoms' spin on one V, its nearest V (at first 1.72 Å away) moves about 0.1 Å outwards. At a charge of 0, its nearest V (at first 1.72 Å away) moves about 0.05 Å outwards.", "At a charge of 0, HSE06 leaves a force of 0.9 eV/Å, net of any in the perfect cell, on an atom, so that state might gain up to some tenths of an eV by relaxing.", "No run was made at a negative charge, since the search stops where PBEsol shows no level of the defect's own for more electrons, so such a state isn't ruled out.", "The remaining notes are on the crystal's structure and ground state.", "The crystal's relaxation began in space group C2/c with 12 atoms in the primitive cell, and ended within 0.03 Å of the higher symmetry of space group I4_1/a.", "The crystal lies 21 meV per atom above another structure of this formula, a measured one (COD 9013518) in space group I4_1/amd."]}, "run_times": {"this_property": ["Our DFT code, r²SCAN single point (12 atoms, 75 k-points): 6 s on 4 vCPUs (AMD EPYC).", "Our DFT code, HSE06 single point with band energies (12 atoms, 75 k-points, bands at 2 k-points): 39 s on 16 vCPUs (AMD EPYC).", "Our DFT code, r²SCAN single point with band energies (12 atoms, 128 k-points, bands at 4 k-points): 9 s on 4 vCPUs (AMD EPYC).", "Our DFT code, r²SCAN DFPT Γ-point phonons, permittivity and Born charges with their ground state (12 atoms, 128 k-points, further k-points of its own for the field's response): 24 s on 16 vCPUs (AMD EPYC).", "pydefect, finite-size charge corrections, 8 runs: 2 to 3 s each on 4 vCPUs, summing to 18 s.", "Its runs, timed or not, include those on the perfect crystal, and the semilocal search for the defect's structures."]}}